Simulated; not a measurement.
{"formula": "SrScO(AsO4)", "space_group": "C2/c", "property": "dielectric response", "method": {"name": "r²SCAN perturbation theory, at 0 K", "program": "dft", "known_error": "In our tests against measurements, in r²SCAN, electronic permittivities under 5, in transition metals' compounds, were typically 10% off (4 crystals), and static ones under 20 were 4% off (85, mostly measured at room temperature)."}, "notes": ["The indices and the reflectance, at normal incidence, hold well below the gap and above the vibrations, and the polarisability is by Clausius and Mossotti's relation. A single permittivity is a mean over directions, and the single index and the reflectance follow from the mean electronic permittivity. The principal indices are listed lowest first, and the birefringence is their spread.", "Tensors have x along a and y in the plane of a and b, and a Born tensor is that of the atom at its site's listed position, with a row for each direction of the field. An element's sites are numbered in the structure's order.", "The listed frequencies are harmonic, at Γ and transverse, with each degenerate set given once. Stability away from Γ wasn't calculated.", "The remaining notes are on the crystal's structure and ground state.", "The gap in r²SCAN is typically 20 to 30% too narrow, by our tests."], "structure": {"cell": {"a": 6.966, "b": 9.352, "c": 7.308, "beta": 112.55}, "sites": [["Sr", "4e", 0, 0.3272, 0.25], ["Sc", "4a", 0, 0, 0], ["As", "4e", 0, 0.6804, 0.25], ["O", "4e", 0, 0.0761, 0.25], ["O", "8f", 0.1046, 0.2159, 0.6214], ["O", "8f", 0.1743, 0.4285, 0.9176]], "relaxed_in": "r²SCAN", "starting_structure": "a calculated one from the Alexandria database"}, "values": {"static_permittivity": 13.7, "electronic_permittivity": 3.4, "ionic_permittivity": 10.3, "refractive_index": 1.85, "principal_refractive_indices": [1.776, 1.841, 1.916], "birefringence": 0.141, "reflectance_below_the_gap": 0.088, "electronic_polarisability_Å3_per_formula_unit": 11.7, "static_permittivity_tensor": [[15.8, 0, -1.6], [0, 10.6, 0], [-1.6, 0, 14.8]], "electronic_permittivity_tensor": [[3.19, 0, -0.14], [0, 3.39, 0], [-0.14, 0, 3.63]], "born_charges_e": [{"site": "Sr", "mean": 2.53, "tensor": [[2.45, 0, 0.03], [0, 2.86, 0], [-0.07, 0, 2.28]]}, {"site": "Sc", "mean": 4.15, "tensor": [[3.6, 0.12, -0.82], [0.21, 3.73, 0.33], [-0.25, 0.72, 5.14]]}, {"site": "As", "mean": 3.53, "tensor": [[3.39, 0, 0.28], [0, 3.74, 0], [-0.16, 0, 3.45]]}, {"site": "O1", "mean": -2.75, "tensor": [[-1.82, 0, 1.11], [0, -2.32, 0], [1.0, 0, -4.1]]}, {"site": "O2", "mean": -1.88, "tensor": [[-1.79, 0.4, 0.24], [0.32, -2.13, -0.53], [0.24, -0.51, -1.73]]}, {"site": "O3", "mean": -1.85, "tensor": [[-2.02, -0.48, -0.54], [-0.48, -1.87, -0.27], [-0.5, -0.35, -1.65]]}], "infrared_active_frequencies_cm-1": [76, 138, 141, 160, 190, 198, 208, 229, 235, 242, 267, 277, 317, 364, 386, 386, 423, 436, 518, 539, 770, 788, 802, 823], "permittivity_that_each_adds": [2.15, 1.2, 0.0, 0.61, 0.04, 0.1, 0.51, 0.91, 1.12, 0.48, 0.06, 0.37, 0.53, 0.15, 0.01, 0.32, 0.07, 0.22, 0.93, 0.12, 0.17, 0.16, 0.11, 0.01], "other_optical_frequencies_cm-1": [61, 88, 128, 138, 180, 189, 200, 238, 255, 268, 340, 369, 413, 436, 441, 487, 701, 783, 797, 827, 859], "highest_polar_longitudinal_frequency_cm-1": 875}, "ground_state": {"method": "r²SCAN", "program": "dft", "energy_above_hull_meV_per_atom": 30, "magnetic_order": "none"}, "notes_on_the_results": {"notes": ["Of the 10.3 that the ions add to the mean permittivity, 2.15 comes from the vibration at 76 cm⁻¹ (kinetic energy 62% Sr, 18% O and 15% Sc), 1.20 from that at 138 cm⁻¹ (50% Sr and 39% O) and 1.12 from that at 235 cm⁻¹ (75% Sc and 19% O). The polar vibrations' mean frequency, weighted by what each adds and taken over inverse squares, is 138 cm⁻¹.", "The lowest optical vibration's kinetic energy is 86% Sr and 11% O, and the highest one's 84% O and 16% As.", "The structure's symmetry forbids piezoelectricity."]}, "run_times": {"this_property": ["r²SCAN DFPT Γ-point phonons, permittivity and Born charges with their ground state (16 atoms, 45 k-points, further k-points of its own for the field's response): 18 s on 16 vCPUs (AMD EPYC)."]}}